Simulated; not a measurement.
{"material": "amorphous SiO₂/largely crystalline HfO₂ with an oxide layer of 50% Ga and 50% Sc, at 3.6×10¹⁴ cations/cm²", "family": "thinner and thicker dipole layers between amorphous silica and largely crystalline hafnia", "design": {"dopant": "Sc", "codopant": "Ga", "share": 50, "cations": 4}, "added_cations_1e14_per_cm2": {"Ga": 1.81, "Sc": 1.81}, "method": "Learned potentials made this structure. NEP89 quenched the two films, and PET-MAD relaxed them, and then, with every mass set to 25 u, melted the middle of the stack at 5000 K, held it at 3200 K for 4.5 ps, cooled it to 1400 K in 9 ps and then to 100 K, and relaxed it. r²SCAN at 500 eV (PAW, Γ point, dipole correction) then relaxed it for up to 12 steps, towards 0.12 eV/Å. Atoms tagged 0 stayed where the potentials put them, and those tagged 2 moved as one body. The undoped stacks' and crystalline oxides' values were calculated beforehand in the DFT code, with the same PAW files. A threshold shift is the vacuum step of a blank, which is the same stack with a layer of HfO₂, less this stack's. The blank's layer has as many cations as this one. What HSE06 adds to the blank is taken from a blank with eight. No cell was tested for whether bonds still join the silica to the hafnia.", "check_against_measurements": "At this dose the method failed its check. With La, Al and Y, mean shifts from the blank were 0.165 V off, where predicting no shift gives 0.166, though the three came out in the measured order. From the stack with no layer, which wasn't the check's zero, they were 0.05 V off. The measured values were interpolated or scaled from other doses, and the other elements and quantities are unchecked at this one. No measured shift was compared for Ga. Measured with Sc alone, in other stacks: −0.05 V for a whole film of its oxide, with fixed charge taken out (Adachi et al., ECS Transactions 11(4), 157, 2007).", "limits": "There is no silicon channel, gate metal or fixed charge, and the layer was put at the interface by hand. The potentials have no explicit long-range electrostatics. PET-MAD's energies favour large dipoles more than r²SCAN's do, so it probably exaggerates differences between layers. The slab's free faces can set its gap. The melt's height is fixed by an assumed volume for each oxide, which the added thickness mostly repeats.", "note": "This is one small glass. Its step scatters from glass to glass by 0.6 to 1.2 V, depending on the layer, so only the mean of many is a prediction. A state's shares are as the DFT code divides it among the atoms, and another division would give other shares.", "zero_of_the_shifts": "The blank only adds HfO₂ to HfO₂, which should shift nothing, yet its vacuum step lies 0.21 ± 0.05 V from that of the stack with no layer, for an unknown cause. So the zero of these shifts is unsure by about that much, and those from the blank were mostly more negative than the measured ones. This layer's mean shift is negative from the blank and positive from the stack with no layer, so the calculation doesn't show which way it moves a threshold.", "threshold_shift_of_all_cells_V": {"mean": -0.055, "standard_error": 0.077, "cells": 127, "mean_from_the_stack_with_no_layer": 0.153}, "r2SCAN": {"vacuum_step_hafnia_less_silica_eV": -1.067, "slab_gap_eV": 3.656, "highest_filled_state_shares": {"Si": 0.0, "O": 0.94, "Hf": 0.06, "Sc": 0.0, "Ga": 0.0}, "lowest_empty_state_shares": {"Si": 0.0, "O": 0.38, "Hf": 0.62, "Sc": 0.0, "Ga": 0.0}, "threshold_shift_V": -1.102, "largest_force_left_eV_per_angstrom": 0.108, "dopants": {"Ga": {"effective_coordination_number": 4.12, "oxygen_bond_angstrom": 1.886, "share_of_its_oxygens_on_Si": 0.22, "share_of_its_oxygens_on_Hf": 0.67}, "Sc": {"effective_coordination_number": 3.85, "oxygen_bond_angstrom": 2.017, "share_of_its_oxygens_on_Si": 0.62, "share_of_its_oxygens_on_Hf": 0.5}}, "Si_O_Si_bridges": 40, "oxygens_on_one_Si": 16, "O_O_bonds": 0}, "structure_from_the_learned_potentials": {"cell_angstrom": [10.5, 10.5, 28.0], "elements": "Si Si O O Si O Si O Si Si O O O O O O Si O O Si O O Si O O O O O Si O O O O Si O O Si Si O O Si O Si Si O O Si Si O O O O O O Si O O O O O O O Si O O Si O Si Si O O Si O O O O O O Hf O Hf O O O Hf O O O O O O O Hf O O Hf O O O Hf O Hf Hf Hf Hf O Hf O Hf Hf O Hf O O O O O Hf O O Hf Hf O O Hf Hf O O O O O O O O O Hf Hf O O O Hf O Hf Hf O O O Sc Sc Ga Ga O O O", "tags": "0101000011100001110111100100111111100110000111000101011000111001111011102221111221112111112212221111212212212112212121122121211112111222112111121111111111", "positions_angstrom": [[4.026, 0.804, 6.187], [8.759, 3.106, 11.594], [7.85, 9.579, 5.341], [6.163, 7.711, 9.693], [6.425, 9.243, 6.098], [7.815, 1.216, 8.554], [9.622, 6.257, 6.016], [5.628, 2.714, 8.834], [4.824, 8.175, 10.471], [2.926, 2.58, 10.911], [3.656, 10.166, 16.38], [0.784, 2.546, 5.496], [5.471, 4.987, 5.547], [0.204, 5.222, 5.315], [9.85, 6.064, 7.634], [3.611, 7.61, 9.586], [6.89, 2.04, 9.625], [9.62, 9.931, 17.206], [6.724, 6.075, 7.608], [6.613, 6.259, 9.192], [10.377, 4.814, 9.924], [3.492, 3.777, 10.06], [9.263, 5.724, 10.746], [9.876, 7.841, 5.669], [8.093, 5.905, 5.506], [4.623, 9.785, 10.517], [2.8, 4.302, 5.435], [1.184, 4.244, 7.508], [8.846, 8.726, 11.305], [6.421, 1.043, 10.802], [1.348, 6.679, 8.995], [2.062, 1.593, 9.83], [9.028, 4.699, 11.972], [4.738, 4.042, 9.093], [5.543, 5.217, 9.79], [3.598, 0.368, 7.72], [8.024, 10.09, 8.464], [2.034, 7.967, 9.78], [5.39, 10.376, 13.01], [4.524, 2.376, 6.031], [1.084, 0.961, 5.799], [5.212, 10.276, 5.714], [9.383, 9.387, 5.91], [2.305, 6.937, 17.162], [9.951, 9.766, 11.812], [3.98, 1.597, 11.599], [1.238, 4.073, 5.896], [2.177, 0.593, 8.509], [4.113, 4.438, 7.688], [8.331, 2.415, 12.974], [6.049, 7.687, 5.7], [3.42, 2.998, 17.595], [2.629, 0.649, 5.318], [8.299, 9.366, 9.887], [5.124, 0.44, 11.538], [6.734, 9.429, 7.7], [9.28, 9.691, 7.516], [1.032, 0.646, 7.387], [9.928, 2.212, 10.926], [2.018, 3.224, 12.063], [1.811, 9.577, 9.249], [10.432, 10.447, 5.217], [4.257, 4.004, 6.13], [2.563, 3.018, 14.818], [7.647, 3.216, 10.401], [1.496, 3.041, 13.61], [0.329, 4.048, 14.22], [0.467, 5.274, 8.528], [2.666, 9.281, 15.459], [7.659, 8.519, 12.404], [1.708, 8.297, 16.448], [6.55, 6.152, 6.013], [5.452, 9.752, 21.971], [7.918, 8.333, 20.628], [2.902, 9.876, 22.084], [1.147, 2.819, 18.452], [0.359, 7.385, 14.088], [0.069, 8.331, 20.007], [3.553, 0.86, 18.033], [10.425, 9.904, 22.127], [9.754, 1.329, 21.774], [1.45, 10.064, 14.784], [8.659, 6.369, 19.085], [9.094, 10.31, 14.526], [9.521, 4.667, 21.641], [2.199, 5.643, 16.134], [10.279, 4.663, 16.867], [5.66, 1.896, 17.591], [8.81, 2.267, 18.424], [0.086, 4.654, 19.978], [3.013, 6.533, 22.012], [7.942, 4.481, 20.457], [7.192, 0.799, 17.021], [0.517, 2.992, 21.921], [8.387, 6.359, 22.102], [6.673, 9.937, 20.401], [0.677, 1.632, 13.363], [7.956, 2.05, 15.798], [5.387, 4.788, 19.849], [5.318, 3.873, 17.889], [5.482, 1.277, 20.165], [5.405, 8.615, 17.553], [4.157, 8.216, 21.522], [1.847, 2.988, 20.395], [10.319, 9.044, 15.331], [2.67, 8.242, 20.108], [1.558, 9.939, 20.478], [5.131, 4.923, 16.214], [4.209, 1.029, 21.775], [10.47, 1.158, 17.965], [0.33, 1.991, 16.159], [9.579, 8.008, 21.679], [0.327, 6.419, 21.983], [5.585, 7.914, 19.769], [2.747, 4.781, 20.167], [6.266, 9.814, 16.122], [5.734, 1.72, 22.783], [9.044, 4.331, 18.435], [9.593, 7.415, 16.428], [8.604, 2.939, 22.483], [6.883, 6.308, 20.584], [1.641, 3.581, 16.552], [7.992, 0.849, 21.053], [0.161, 1.038, 20.098], [4.276, 4.916, 21.676], [10.028, 5.738, 15.118], [8.168, 5.525, 14.946], [5.808, 7.082, 14.821], [1.483, 6.539, 18.431], [3.433, 2.993, 21.845], [3.332, 8.266, 14.363], [6.982, 7.344, 17.315], [4.668, 9.973, 18.824], [5.505, 6.745, 21.958], [2.687, 1.124, 20.253], [1.64, 6.443, 20.414], [9.367, 1.743, 14.502], [1.718, 0.005, 18.334], [5.965, 4.272, 22.463], [7.368, 9.721, 18.475], [5.997, 8.524, 13.425], [3.906, 7.291, 17.142], [8.724, 8.086, 18.12], [6.794, 2.786, 21.543], [4.946, 7.682, 12.013], [7.234, 4.538, 17.591], [2.868, 5.81, 13.382], [0.512, 0.788, 11.507], [3.948, 6.146, 14.917], [6.782, 5.908, 16.052], [1.984, 7.329, 13.028], [9.586, 7.251, 11.156], [1.772, 8.048, 11.386], [8.03, 5.874, 9.76]]}, "structure_after_r2SCAN": {"cell_angstrom": [10.5, 10.5, 28.0], "elements": "Si Si O O Si O Si O Si Si O O O O O O Si O O Si O O Si O O O O O Si O O O O Si O O Si Si O O Si O Si Si O O Si Si O O O O O O Si O O O O O O O Si O O Si O Si Si O O Si O O O O O O Hf O Hf O O O Hf O O O O O O O Hf O O Hf O O O Hf O Hf Hf Hf Hf O Hf O Hf Hf O Hf O O O O O Hf O O Hf Hf O O Hf Hf O O O O O O O O O Hf Hf O O O Hf O Hf Hf O O O Sc Sc Ga Ga O O O", "tags": "0101000011100001110111100100111111100110000111000101011000111001111011102221111221112111112212221111212212212112212121122121211112111222112111121111111111", "positions_angstrom": [[4.026, 0.804, 6.187], [8.85, 2.97, 11.506], [7.85, 9.579, 5.341], [6.136, 7.695, 9.692], [6.425, 9.243, 6.098], [7.815, 1.216, 8.554], [9.622, 6.257, 6.016], [5.628, 2.714, 8.834], [4.794, 8.164, 10.47], [2.947, 2.508, 10.893], [3.533, 9.562, 16.204], [0.784, 2.546, 5.496], [5.471, 4.987, 5.547], [0.204, 5.222, 5.315], [9.85, 6.064, 7.634], [3.58, 7.645, 9.543], [6.885, 2.03, 9.619], [9.346, 9.386, 16.972], [6.724, 6.075, 7.608], [6.587, 6.242, 9.197], [10.369, 4.787, 9.905], [3.487, 3.735, 10.071], [9.239, 5.64, 10.75], [9.876, 7.841, 5.669], [8.093, 5.905, 5.506], [4.604, 9.778, 10.484], [2.8, 4.302, 5.435], [1.184, 4.244, 7.508], [8.749, 8.617, 11.288], [6.419, 1.025, 10.785], [1.345, 6.665, 8.968], [2.096, 1.576, 9.79], [9.123, 4.566, 11.975], [4.721, 4.028, 9.098], [5.492, 5.223, 9.791], [3.598, 0.368, 7.72], [8.024, 10.09, 8.464], [2.006, 7.949, 9.755], [5.448, 10.267, 12.97], [4.524, 2.376, 6.031], [1.084, 0.961, 5.799], [5.212, 10.276, 5.714], [9.383, 9.387, 5.91], [2.089, 6.356, 16.852], [9.81, 9.68, 11.852], [3.998, 1.55, 11.614], [1.238, 4.073, 5.896], [2.177, 0.593, 8.509], [4.113, 4.438, 7.688], [8.372, 2.184, 12.811], [6.049, 7.687, 5.7], [3.232, 2.407, 17.386], [2.629, 0.649, 5.318], [8.278, 9.324, 9.871], [5.142, 0.386, 11.533], [6.734, 9.429, 7.7], [9.28, 9.691, 7.516], [1.032, 0.646, 7.387], [9.985, 2.065, 10.787], [1.925, 3.056, 11.974], [1.736, 9.609, 9.306], [10.432, 10.447, 5.217], [4.257, 4.004, 6.13], [2.503, 2.536, 14.646], [7.702, 3.182, 10.366], [1.438, 2.609, 13.446], [0.258, 3.542, 14.096], [0.467, 5.274, 8.528], [2.417, 8.79, 15.329], [7.556, 8.303, 12.342], [1.472, 7.762, 16.273], [6.55, 6.152, 6.013], [5.178, 9.149, 21.61], [7.644, 7.73, 20.268], [2.629, 9.273, 21.724], [0.9, 2.278, 18.115], [0.168, 6.922, 13.844], [-0.212, 7.735, 19.631], [3.44, 0.304, 17.848], [10.152, 9.3, 21.767], [9.48, 0.726, 21.414], [1.189, 9.626, 14.741], [8.434, 5.768, 18.778], [8.809, 9.761, 14.392], [9.247, 4.063, 21.281], [1.973, 5.137, 15.76], [10.046, 4.138, 16.562], [5.517, 1.243, 17.192], [8.601, 1.663, 18.064], [-0.17, 4.043, 19.641], [2.74, 5.93, 21.651], [7.668, 3.878, 20.097], [7.082, 0.183, 16.556], [0.244, 2.389, 21.56], [8.113, 5.756, 21.742], [6.4, 9.334, 20.041], [0.696, 1.19, 13.112], [7.85, 1.545, 15.46], [5.132, 4.141, 19.485], [5.131, 3.247, 17.508], [5.208, 0.674, 19.805], [5.182, 8.03, 17.203], [3.883, 7.612, 21.162], [1.573, 2.385, 20.035], [10.089, 8.489, 15.116], [2.396, 7.639, 19.748], [1.285, 9.336, 20.117], [4.913, 4.355, 15.869], [3.935, 0.426, 21.414], [10.292, 0.593, 17.622], [0.152, 1.473, 15.841], [9.305, 7.405, 21.319], [0.053, 5.816, 21.623], [5.323, 7.255, 19.403], [2.474, 4.177, 19.807], [6.113, 9.186, 15.617], [5.461, 1.116, 22.422], [8.808, 3.734, 18.091], [9.378, 6.855, 16.173], [8.331, 2.336, 22.123], [6.609, 5.704, 20.224], [1.422, 3.092, 16.28], [7.719, 0.246, 20.693], [-0.089, 0.454, 19.746], [4.003, 4.313, 21.316], [9.809, 5.231, 14.81], [7.951, 5.006, 14.656], [5.592, 6.647, 14.588], [1.253, 5.863, 18.079], [3.16, 2.39, 21.485], [3.062, 7.827, 14.199], [6.757, 6.757, 17.026], [4.473, 9.313, 18.583], [5.232, 6.142, 21.598], [2.413, 0.521, 19.893], [1.367, 5.84, 20.053], [9.302, 1.166, 14.209], [1.524, -0.55, 17.991], [5.692, 3.669, 22.102], [7.052, 9.129, 18.088], [5.963, 8.386, 13.492], [3.685, 6.693, 16.865], [8.484, 7.507, 17.86], [6.521, 2.183, 21.183], [4.849, 7.678, 12.004], [7.022, 3.958, 17.25], [2.721, 5.476, 13.018], [0.51, 0.505, 11.214], [3.78, 5.668, 14.584], [6.545, 5.364, 15.727], [1.841, 7.025, 12.837], [9.559, 7.179, 11.113], [1.696, 8.033, 11.344], [7.968, 5.787, 9.816]]}, "run_times": ["melt and quench of 2 cells with the learned potential PET-MAD, 64 runs (154 atoms): 1,962 to 5,348 s each on 4 vCPUs (AMD EPYC, Intel Xeon).", "r²SCAN relaxation, 128 runs (154 atoms): 89 to 797 s each on 16 vCPUs (AMD EPYC, Intel Xeon).", "HSE06 single point, 4 runs (154 atoms): 390 to 873 s each on 16 vCPUs (AMD EPYC, Intel Xeon)."]}